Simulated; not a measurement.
{"formula": "Ta3Fe", "space_group": "P2_1/m", "property": "electric field gradients and quadrupole couplings", "method": {"name": "r²SCAN", "program": "dft", "known_error": "In our tests on 74 crystals, none a known magnet or with a U, 83 quadrupole couplings lay typically 10% from the measured ones, but small ones can be far off, and in four salts with nearly degenerate d orbitals Fe's Mössbauer splittings were mostly 1.6 to 3 times too large."}, "notes": ["The gradients are for atoms at rest. Vzz is the tensor's principal value of largest size. A coupling is the size of eQVzz/h, for the isotope's tabulated quadrupole moment Q (Stone, IAEA, INDC(NDS)-0833, 2021). A site's number counts its element's sites in the structure's order.", "Spin–orbit coupling is left out, which can move the gradients at and beside Ta. In our tests it moved some heavy elements' by next to nothing, and Bi's in Bi₂Se₃ by over half.", "The gradients are those of the magnetic state, whose order, uneven filling of the orbitals or slight distortion can give a site a gradient or an asymmetry that the structure's symmetry forbids. Where it makes a site's atoms differ, the largest is given. An NQR line leaves out the hyperfine field of that order, which would split it.", "The remaining notes are on the crystal's structure and ground state.", "r²SCAN puts the magnetic metals Cr, Fe and Co too low in energy beside many of their compounds, so one that has been made can seem unstable, most of all where that element is among its competing phases."], "caution": "Some of these results are doubtful; see the notes after them.", "values": {"sites": {"Ta1": {"Vzz_1e21_V_per_m2": -10.4, "asymmetry": 0.33, "Vzz_axis": "along a", "isotope": "181Ta", "quadrupole_coupling_size_MHz": 796, "highest_NQR_line_MHz": 169}, "Ta2": {"Vzz_1e21_V_per_m2": 5.26, "asymmetry": 0.47, "Vzz_axis": "at 76° to its shortest bond (to Fe)", "isotope": "181Ta", "quadrupole_coupling_size_MHz": 403, "highest_NQR_line_MHz": 84.5}, "Fe": {"Vzz_1e21_V_per_m2": 5.21, "asymmetry": 0.05}}}, "structure": {"cell": {"a": 3.029, "b": 8.567, "c": 5.213, "beta": 103.9}, "sites": [["Ta", "2e", 0.0822, 0.25, 0.163], ["Ta", "4f", 0.3423, 0.0497, 0.7355], ["Fe", "2e", 0.775, 0.25, 0.5607]], "relaxed_in": "r²SCAN", "starting_structure": "a calculated one from the Alexandria database"}, "ground_state": {"method": "r²SCAN", "program": "dft", "energy_above_hull_meV_per_atom": 111, "magnetic_order": "ferromagnetic", "kind_of_order_is_decided_in_this_method": false}, "notes_on_the_results": {"notes": ["By Löwdin's projections, Ta1's d orbitals hold 4.06 electrons, and dxy + dx²−y² − (dxz + dyz)/2 − dz² is −0.08, with z along the axis of Vzz; Ta2's d orbitals hold 4.10 electrons, and dxy + dx²−y² − (dxz + dyz)/2 − dz² is −0.03, with z along the axis of Vzz. These counts move charge from anions to cations, so they compare only between sites with like neighbours, and to about 0.03 electron. A positive imbalance makes Vzz more positive, but uneven p orbitals, which aren't counted, often outweigh it.", "At Fe, a coarser mesh of k-points may change the gradient by up to a quarter, or by 0.04 × 10²¹ V/m² where it is small.", "The remaining notes are on the crystal's structure and ground state.", "Another structure of this formula, one from Alexandria in space group P4/mmm, lies 66 meV per atom below the crystal.", "The magnetic order is undecided, since the lowest states are too close to rank with confidence. DFT often gives a metal weak moments that the real one lacks, so this one's may not be real."]}, "run_times": {"this_property": ["r²SCAN single point with electric field gradients, 2 runs (8 atoms, spin-polarised): 2.0 min (1,470 k-points) and 3.7 min (3,024 k-points) on 16 vCPUs (Intel Xeon).", "r²SCAN single point (8 atoms, 720 k-points, spin-polarised): 56 s on 16 vCPUs (Intel Xeon).", "Together these used 1.8 vCPU-hours."]}}